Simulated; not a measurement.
{"formula": "V3O7", "space_group": "C2/c", "property": "a calculation that gave no result", "of": {"calculation": "a swap", "settings": {"elements": "electronegative"}}, "method": {"name": "a swap, for the crystal as relaxed in r²SCAN+U (U = 1 eV on V)", "program": "dft"}, "notes": ["Those differ slightly, which adds to the error of any difference between the runs, and can by itself fail a check.", "The remaining notes are on the crystal's structure and ground state.", "r²SCAN+U can choose the wrong magnetic order, or give one to a crystal that really has none.", "A U can give moments to a compound with one d electron that really has none, as it does the metal SrVO₃, and VO₂, whose ions really pair."], "caution": "The crystal's structure or ground state is in some doubt; see the notes after the results.", "structure": {"cell": {"a": 22.075, "b": 3.654, "c": 18.294, "beta": 95.71}, "sites": [["V", "4e", 0, 0.1915, 0.25], ["V", "8f", 0.0315, 0.2514, 0.4445], ["V", "8f", 0.1614, 0.2544, 0.2542], ["V", "8f", 0.1702, 0.2454, 0.6241], ["V", "8f", 0.195, 0.186, 0.4404], ["O", "4e", 0, 0.7455, 0.25], ["O", "8f", 0.0026, 0.2481, 0.1405], ["O", "8f", 0.0238, 0.2501, 0.9744], ["O", "8f", 0.0891, 0.251, 0.2668], ["O", "8f", 0.1019, 0.2442, 0.5906], ["O", "8f", 0.1058, 0.2461, 0.4362], ["O", "8f", 0.1722, 0.2467, 0.7311], ["O", "8f", 0.183, 0.2536, 0.1529], ["O", "8f", 0.1929, 0.2603, 0.9396], ["O", "8f", 0.204, 0.2517, 0.3349], ["O", "8f", 0.2137, 0.2528, 0.5483]], "relaxed_in": "r²SCAN+U (U = 1 eV on V)", "starting_structure": "a calculated one from the Materials Project"}, "ground_state": {"method": "r²SCAN+U", "program": "dft", "energy_above_hull_meV_per_atom": 1, "magnetic_order": "ferromagnetic", "kind_of_order_is_decided_in_this_method": false}, "notes_on_the_results": {"notes": ["It was stopped before it finished.", "The remaining notes are on the crystal's structure and ground state.", "The magnetic order is undecided, since the lowest states are too close to rank with confidence.", "The gap depends on the order: in r²SCAN+U and on the same k-points, another state, with opposed spins and no net moment, has a gap that is 0.07 eV wider."]}, "run_times": {"this_calculation": ["Choice of a supercell: 2 s on 16 vCPUs (AMD EPYC).", "The learned potential PET-OMat, relaxations of a supercell with an antisite pair (180 atoms, 92 defect positions): 28 min on 16 vCPUs (AMD EPYC).", "r²SCAN+U relaxation in a fixed cell, unconverged (180 atoms, 9 k-points, spin-polarised, 63 steps): 3.3 h on 16 vCPUs (AMD EPYC).", "r²SCAN+U relaxation in a fixed cell, 43 runs (180 atoms, 9 k-points, spin-polarised): from 22 min (13 steps) to 3.6 h (57 steps) on 16 vCPUs, summing to 74 h.", "r²SCAN+U relaxation in a fixed cell, 3 runs (180 atoms, 9 k-points, spin-polarised): from 43 min (24 steps) to 55 min (40 steps) on 32 vCPUs (AMD EPYC), summing to 2.5 h.", "r²SCAN+U relaxation in a fixed cell, 19 runs (180 atoms, 9 k-points, spin-polarised): from 32 min (17 steps) to 2.3 h (40 steps) on 16 vCPUs (AMD EPYC), summing to 28 h.", "r²SCAN+U relaxation in a fixed cell, unfinished, 7 runs (180 atoms, 9 k-points, spin-polarised): 5.0 h each on 32 vCPUs (AMD EPYC), summing to 35 h.", "r²SCAN+U relaxation in a fixed cell, with its SCF unconverged, 8 runs (180 atoms, 9 k-points, spin-polarised): from 41 min to 3.2 h (11 steps) on 32 vCPUs (AMD EPYC), summing to 15 h.", "r²SCAN+U single point, 2 runs (60 atoms, spin-polarised): 70 s (27 k-points) and 3.2 min (72 k-points) on 16 vCPUs (AMD EPYC).", "r²SCAN+U relaxation in a fixed cell (180 atoms, 9 k-points, spin-polarised, 21 steps): 4.2 h on 32 vCPUs (AMD EPYC).", "r²SCAN+U single point, 10 runs (180 atoms, 9 k-points, spin-polarised): 4.7 to 11 min each on 16 vCPUs (AMD EPYC), summing to 81 min.", "r²SCAN+U single point, 35 runs (180 atoms, 9 k-points, spin-polarised): 13 to 44 min each on 32 vCPUs (AMD EPYC), summing to 12 h.", "Together these used 3902 vCPU-hours."]}}